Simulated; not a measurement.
{"formula": "Ca2MnO4", "space_group": "I4/mmm", "property": "surface energy and band edges", "of": {"face": "(1 1 0)", "termination": "half a plane of O, with Ca2MnO2 at 1.30 Å beneath it as cut"}, "method": {"name": "r²SCAN+U (U = 1.7 eV on Mn) on a slab, with HSE06 for the band edges that are marked so", "program": "dft", "known_error": "Magnets with a gap are untested, and on ten faces of other crystals ionisation energies were on average 0.8 eV too low in r²SCAN and 0.4 eV off in HSE06, and up to 1.7 and 1.1 too low. No slab in those tests had a U."}, "notes": ["The slab was started in the crystal's magnetic order, and no other was tried at the face.", "The band edges are the crystal's own, and leave out the face's states in the gap.", "The moments are sizes, for each element's outermost atoms, however deep those lie. Each is within a sphere whose radius is about 0.4 of its atom's shortest bond, so a change in that bond at the face changes the value by that alone.", "The cut leaves half of one plane on each side, and a face that ends in a whole plane can have very different values.", "The cut breaks 25.9 Ca–O (2.52 to 2.62 Å) and 6.5 Mn–O (1.85 Å) bonds per nm², for the two new faces together.", "With a U, the d or f electrons at a face may have several states, and no other was sought.", "The slab is bare and stoichiometric. A learned potential (PET-OMat) chose its cut and starting positions, from which r²SCAN+U relaxed it, with its middle held. A reconstruction may have been missed.", "The remaining notes are on the crystal's structure and ground state.", "A real form can lie above another if it is made at high pressure or temperature. DFT can also misrank two forms, as r²SCAN puts rutile above anatase, and hcp Co above bcc.", "In our tests on oxides, the gap in r²SCAN with a U missed measured ones by 0.5 eV on average, and was about as often too wide as too narrow.", "r²SCAN+U can choose the wrong magnetic order, or give one to a crystal that really has none."], "caution": "Some of these results are doubtful; see the notes after them.", "values": {"surface_energy_J_per_m2": 1.19, "ionisation_energy_eV": 6.29, "electron_affinity_eV": 4.88, "ionisation_energy_hse06_eV": 7.0, "electron_affinity_hse06_eV": 4.44, "gap_at_face_eV": 1.05, "filled_surface_states_above_valence_top_eV": 0.35, "tensile_surface_stress_averaged_over_directions_N_per_m": 0.6, "outer_atoms_move_out_from_slab_middle_A": {"O": -0.27}, "moment_within_spheres_of_topmost_atoms_μB": {"Mn": 2.39}, "their_moment_within_spheres_in_the_crystal_μB": {"Mn": 2.47}}, "structure": {"cell": {"a": 3.692, "c": 11.815}, "sites": [["Ca", "4e", 0, 0, 0.3547], ["Mn", "2a", 0, 0, 0], ["O", "4c", 0, 0.5, 0], ["O", "4e", 0, 0, 0.1628]], "relaxed_in": "r²SCAN+U (U = 1.7 eV on Mn)", "starting_structure": "a calculated one from the Materials Project", "slab": {"atoms": 42, "thickness_A": 15.7, "surface_cell": {"a": 5.22, "b": 6.46, "gamma": 113.8}}}, "ground_state": {"method": "r²SCAN+U", "program": "dft", "energy_above_hull_meV_per_atom": 7, "magnetic_order": "antiferromagnetic"}, "notes_on_the_results": {"notes": ["Relaxed in a learned potential, the crystal itself gains a little by distorting, which may have lowered this surface energy by up to 0.11 J/m².", "The remaining notes are on the crystal's structure and ground state.", "The crystal lies 7 meV per atom above another structure of this formula, one from the Materials Project in space group I4_1/acd."]}, "run_times": {"this_property": ["The learned potential PET-OMat, first guess at the structure, which DFT may not use (14 atoms): 9 s on 4 vCPUs (AMD EPYC).", "The learned potential PET-OMat, screening and relaxations of candidate slabs, 5 runs: from 44 s (at most 96 atoms, 1 face) to 5.3 min (at most 200 atoms, 4 faces) on 16 vCPUs, summing to 14 min.", "r²SCAN+U relaxation in a fixed cell, 8 runs (spin-polarised, cell with vacuum): from 51 s (28 atoms, 16 k-points, 6 steps) to 3.6 min (70 atoms, 12 k-points, 6 steps) on 16 vCPUs (AMD EPYC), summing to 15 min.", "r²SCAN+U single point, 14 runs (spin-polarised): from 15 s (14 atoms, 84 k-points) to 4.7 min (70 atoms, 20 k-points, cell with vacuum) on 16 vCPUs (AMD EPYC), summing to 21 min.", "r²SCAN+U single point, 4 runs (spin-polarised): from 21 s (14 atoms, 80 k-points) to 87 s (28 atoms, 9 k-points, cell with vacuum) on 4 vCPUs (AMD EPYC), summing to 3.5 min.", "r²SCAN+U single point with band energies, 4 runs (spin-polarised, cell with vacuum): from 2.0 min (42 atoms, 16 k-points, bands at 26 k-points) to 5.6 min (126 atoms, 12 k-points, bands at 14 k-points) on 16 vCPUs (AMD EPYC), summing to 16 min.", "r²SCAN+U single point with band energies (14 atoms, 48 k-points, bands at 1 k-point, spin-polarised): 14 s on 4 vCPUs (AMD EPYC).", "HSE06 single point with band energies (14 atoms, 48 k-points, bands at 3 k-points, spin-polarised): 40 s on 16 vCPUs (AMD EPYC).", "HSE06 single point (84 atoms, 6 k-points, spin-polarised, cell with vacuum): 1.7 h on 32 vCPUs (AMD EPYC).", "HSE06 single point, 3 runs (9 k-points, spin-polarised, cell with vacuum): from 19 min (28 atoms) to 44 min (42 atoms) on 16 vCPUs (AMD EPYC), summing to 1.8 h.", "Together these used 100 vCPU-hours.", "These runs were for 4 cuts of its faces together."]}}